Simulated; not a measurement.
{"formula": "Ni2Mn3Sb(PO4)6", "space_group": "P1", "property": "magnetic ground state among collinear orders", "method": {"name": "r²SCAN+U (U = 2.4 eV on Ni and 1.7 eV on Mn)", "program": "dft", "known_error": "On oxides and halides with a U in our tests, it told rightly whether a magnet has a net moment or is an antiferromagnet in 158 of 184, missed measured ordered moments by 0.3 μB on average, and gave an order to 10 of 11 that really have none. Its competing phases and elements may have used any of our builds. Put on one zero, their energies agreed within 0.13 meV per atom in nine of ten, but about one magnetic run in fifty ended in another state."}, "notes": ["The moments are spins alone, and a site's is that within a sphere whose radius is about 0.4 of its atom's shortest bond.", "A label such as Ni1 counts that element's sites, in the structure's order.", "The values with spin–orbit coupling rest on a further run, with no atom moved and the spins started along c. All the others leave it out.", "In our tests on oxides, the gap in r²SCAN with a U missed measured ones by 0.5 eV on average, and was about as often too wide as too narrow.", "With a U, an order of the d orbitals can distort a crystal far more than it really does."], "caution": "Some of these results are doubtful; see the notes after them.", "values": {"magnetic_order": "ferrimagnetic", "kind_of_order_is_decided_in_this_method": false, "net_moment_μB_per_formula_unit": 4.0, "magnetisation_T": 0.11, "site_moments_μB": {"Ni1": 1.75, "Ni2": -1.76, "Mn3": 3.28, "Mn2": -3.32, "Mn1": 3.29, "O12": -0.04, "O19": -0.05, "O16": 0.04, "O11": -0.04, "O15": -0.03, "O3": 0.05}, "with_spin_orbit": {"sizes_of_spin_moments_μB": {"Ni": 1.75, "Mn": 3.29}, "net_spin_moment_μB_per_formula_unit": 4.0}, "without_it_on_the_same_k_points": {"sizes_of_spin_moments_μB": {"Ni": 1.76, "Mn": 3.29}, "net_spin_moment_μB_per_formula_unit": 4.0}, "list_of_orders": [{"order": "the ground state's order (spins opposed in none of the Mn3–Ni1 pairs at 2.84 Å, all of the Mn1–Ni2 pairs at 2.91 Å, none of the Mn2–Ni2 pairs at 2.93 Å, all of the Mn2–Mn3 pairs at 4.38 Å and all of the Mn2–Ni1 pairs at 4.91 Å)", "energy_meV_per_magnetic_atom": -1.3}, {"order": "spins opposed in none of the Mn3–Ni1 pairs at 2.84 Å, none of the Mn1–Ni2 pairs at 2.91 Å, none of the Mn2–Ni2 pairs at 2.93 Å, all of the Mn2–Mn3 pairs at 4.38 Å and half of the Mn2–Ni1 pairs at 4.91 Å", "energy_meV_per_magnetic_atom": -1.1}, {"order": "spins opposed in all of the Mn3–Ni1 pairs at 2.84 Å, all of the Mn1–Ni2 pairs at 2.91 Å, none of the Mn2–Ni2 pairs at 2.93 Å, all of the Mn2–Mn3 pairs at 4.38 Å and none of the Mn2–Ni1 pairs at 4.91 Å", "energy_meV_per_magnetic_atom": -1.0}, {"order": "parallel spins", "energy_meV_per_magnetic_atom": 0}, {"order": "Mn opposed to Ni (spins opposed in all of the Mn3–Ni1 pairs at 2.84 Å, all of the Mn1–Ni2 pairs at 2.91 Å, all of the Mn2–Ni2 pairs at 2.93 Å, none of the Mn2–Mn3 pairs at 4.38 Å and all of the Mn2–Ni1 pairs at 4.91 Å)", "energy_meV_per_magnetic_atom": 0.1}]}, "structure": {"cell": {"a": 8.34, "b": 8.443, "c": 8.522, "alpha": 60.37, "beta": 89.67, "gamma": 60.93}, "sites": [["Ni", "1a", 0, 0, 0], ["Ni", "1a", 0.4971, 0.0199, 0.4849], ["Mn", "1a", 0.3591, 0.7325, 0.6312], ["Mn", "1a", 0.6394, 0.3058, 0.3433], ["Mn", "1a", 0.8469, 0.7385, 0.1235], ["Sb", "1a", 0.1399, 0.3042, 0.8425], ["P", "1a", 0.0354, 0.2365, 0.2355], ["P", "1a", 0.2568, 0.5213, 0.441], ["P", "1a", 0.4469, 0.8169, 0.9333], ["P", "1a", 0.5499, 0.2183, 0.0387], ["P", "1a", 0.7443, 0.5294, 0.5218], ["P", "1a", 0.9534, 0.8161, 0.735], ["O", "1a", 0.0048, 0.5817, 0.8111], ["O", "1a", 0.048, 0.1972, 0.068], ["O", "1a", 0.1008, 0.7009, 0.2501], ["O", "1a", 0.1091, 0.8426, 0.6608], ["O", "1a", 0.1873, 0.396, 0.599], ["O", "1a", 0.2353, 0.075, 0.3788], ["O", "1a", 0.2385, 0.0015, 0.9167], ["O", "1a", 0.3282, 0.6223, 0.4996], ["O", "1a", 0.3842, 0.1916, 0.0014], ["O", "1a", 0.4171, 0.3329, 0.4301], ["O", "1a", 0.4241, 0.8599, 0.7323], ["O", "1a", 0.4752, 0.6072, 0.0879], ["O", "1a", 0.5171, 0.43, 0.8844], ["O", "1a", 0.5602, 0.1801, 0.2363], ["O", "1a", 0.5838, 0.7085, 0.5419], ["O", "1a", 0.5916, 0.8643, 0.9599], ["O", "1a", 0.6881, 0.4015, 0.4883], ["O", "1a", 0.7454, 0.0328, 0.055], ["O", "1a", 0.7554, 0.9696, 0.5891], ["O", "1a", 0.8191, 0.6413, 0.3738], ["O", "1a", 0.881, 0.1975, 0.301], ["O", "1a", 0.904, 0.3483, 0.7245], ["O", "1a", 0.9477, 0.8447, 0.9014], ["O", "1a", 0.9784, 0.4671, 0.1576]], "relaxed_in": "r²SCAN+U (U = 2.4 eV on Ni and 1.7 eV on Mn)", "starting_structure": "a calculated one from the Materials Project"}, "ground_state": {"method": "r²SCAN+U", "program": "dft", "energy_above_hull_meV_per_atom": 55}, "notes_on_the_results": {"notes": ["By their coarse meshes of k-points, the list's energies can be several meV off.", "The crystal's relaxation began in space group R3 with 36 atoms in the primitive cell, and didn't keep that symmetry.", "The magnetic order is undecided, since the lowest states are too close to rank with confidence. One of them has opposed spins and no net moment, and the values are for another. Spins are parallel out to 2.84 Å, and opposed in all of the Mn1–Ni2 pairs at 2.91 Å and in none of the Mn2–Ni2 pairs at 2.93 Å.", "This is the lowest state found from 43 collinear starts. The list's distances and energies, per Ni or Mn atom, are from rougher runs with fewer k-points, on the structure relaxed from parallel spins. With the full k-points, and relaxed only where that promised a gain, this state lies 1.3 meV per Ni or Mn atom below parallel spins. Relaxing this order promised next to no gain, so its structure is the one to which the parallel start relaxed. The gap depends on the order: in r²SCAN+U and on the same k-points, another state, with opposed spins and no net moment, has a gap that is 0.23 eV wider. The list leaves out further states, from −1.0 up.", "The electrons with a U may settle in several states, and this is the lowest that a search found in this cell. The orbitals with a U have less symmetry than the starting structure, and the atoms were free to follow. A run that starts from free atoms' orbitals, with high parallel spins, ends instead in a metal. That lies 5 meV per atom above the lowest state that a search of the orbitals finds, with both on a starting guess that a learned potential had relaxed and DFT hadn't."]}}